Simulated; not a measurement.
{"formula": "PdSb2", "space_group": "Pa-3", "property": "Seebeck coefficient against doping and temperature", "of": {"carriers": "holes"}, "method": {"name": "Boltzmann equation at a constant relaxation time, on HSE06's bands with spin–orbit coupling, as our own script fitted them to its levels and r²SCAN's", "program": "The DFT code and BoltzTraP2 26.3.1", "known_error": "In our tests on five undoped semimetals at 300 K, it had the wrong sign in two, and missed the measured coefficients by 8 to 79 μV/K, while it gave another, Fe₂VAl, a false gap of about 1 eV. In later tests with the DFT code on ScAs and WSi₂, whose bands overlap by over 1 eV, it had the right signs, and missed their small coefficients by up to 7 μV/K. Our only test on a doped crystal whose bands overlap by over 0.1 eV in r²SCAN was Cu₃SbSe₄, which is really a semiconductor, and there it missed measured coefficients by up to 370 μV/K."}, "notes": ["BoltzTraP2 interpolated the bands from 571 k-points that symmetry leaves distinct, and misses further points near the edges by about 6 meV.", "Each mass is that of one parabolic band with as many holes and the same conductivity or Seebeck coefficient. Those are of the holes alone, and count the undoped crystal's own among them.", "While one sign of carrier conducts, the coefficient depends on how the relaxation time changes with energy, and not on its length. The second set of values has scattering in proportion to the density of states, which in doped crystals missed measurements by more, nearly always falling short, and sometimes had the wrong sign. Among undoped semimetals it had the measured sign in CoSi, NbP, NbAs, TaAs and ScAs, but on r²SCAN's bands not in Fe₂VAl.", "Doping only moves the Fermi level in the static crystal's bands, which is crude at 10²¹ per cm³. Phonon drag and polarons are left out, and whether the crystal can be so doped or so heated isn't calculated."], "caution": "Some of these results are doubtful; see the notes after them.", "structure": {"cell": {"a": 6.525}, "sites": [["Pd", "4a", 0, 0, 0], ["Sb", "8c", 0.3741, 0.3741, 0.3741]], "relaxed_in": "r²SCAN", "starting_structure": "a measured one from the Crystallography Open Database"}, "values": {"net_doping_per_cm3": [1e+18, 1e+19, 1e+20, 1e+21], "seebeck_coefficient_microvolt_per_K": {"300 K": [21, 21, 21, 18], "600 K": [30, 30, 31, 30], "900 K": [30, 30, 31, 33]}, "seebeck_coefficient_with_scattering_by_density_of_states_microvolt_per_K": {"300 K": [7, 7, 8, 19], "600 K": [11, 12, 13, 26], "900 K": [11, 12, 13, 25]}, "conductivity_over_relaxation_time_1e18_per_ohm_m_s": {"300 K": [160, 160, 160, 200], "600 K": [160, 160, 160, 200], "900 K": [170, 170, 170, 200]}, "undoped_seebeck_coefficient_microvolt_per_K": {"300 K": 21, "600 K": 30, "900 K": 30}, "undoped_seebeck_coefficient_with_scattering_by_density_of_states_microvolt_per_K": {"300 K": 7, "600 K": 11, "900 K": 11}, "undoped_conductivity_over_relaxation_time_1e18_per_ohm_m_s": {"300 K": 160, "600 K": 160, "900 K": 170}, "undoped_carriers_of_each_sign_per_cm3": {"300 K": 7.5e+20, "600 K": 8.2e+20, "900 K": 9.2e+20}, "fermi_level_below_the_valence_band_top_eV": {"300 K": [0.22, 0.22, 0.23, 0.31], "600 K": [0.22, 0.22, 0.23, 0.3], "900 K": [0.21, 0.21, 0.22, 0.3]}, "conductivity_mass_in_electron_masses": {"300 K": [0.22, 0.22, 0.23, 0.26], "600 K": [0.24, 0.24, 0.25, 0.28], "900 K": [0.27, 0.27, 0.27, 0.3]}, "seebeck_mass_in_electron_masses": {"300 K": [1.6, 1.6, 1.6, 1.5], "600 K": [1.5, 1.5, 1.5, 1.3], "900 K": [1.3, 1.3, 1.3, 1.2]}, "highest_power_factor_over_relaxation_time_1e10_W_per_m_K2_s": {"300 K": 7.6, "600 K": 18, "900 K": 22}, "doping_at_that_power_factor_per_cm3": {"300 K": 3e+20, "600 K": 6e+20, "900 K": 9e+20}, "seebeck_coefficient_at_that_power_factor_microvolt_per_K": {"300 K": 21, "600 K": 32, "900 K": 33}, "overlap_of_these_bands_eV": 0.68}, "ground_state": {"method": "r²SCAN", "program": "dft", "energy_above_hull_meV_per_atom": 0, "magnetic_order": "none"}, "notes_on_the_results": {"notes": ["The bands are r²SCAN's, corrected by a fit to HSE06's own levels at 46 k-points. Near the edges the fit misses a point that is left out of it by about 7 meV, on average.", "The bands have an overlap of 0.68 eV, against an overlap of 0.60 eV in r²SCAN with spin–orbit coupling. A narrow gap or an overlap can change much with the method, and these results with it.", "Within 0.3 eV of their top, the valence bands have maxima at a point near k = (0.35, 0, 0.32) (12 valleys) and at a point near k = (0.28, 0.17, 0) (12 valleys, 0.10 eV lower). Here k is in the reciprocal axes of the conventional cell. Valleys with a barrier of under 15 meV between them count as one.", "If the real crystal has a gap, even HSE06 may leave it too narrow or closed, since the structure was relaxed without one, which can move the bonds that set it.", "The undoped crystal's own electrons and holes change the coefficient by 10 μV/K or more up to 10²¹ per cm³ at 300 K, up to 10²¹ at 600 K and up to 10²¹ at 900 K, and the second set's often at heavier doping and lower temperature too. Those values hang on the overlap, and on giving electrons and holes the same relaxation time.", "The undoped values hang on the overlap, and the coefficient above all on the assumption that electrons and holes have the same relaxation time.", "The highest power factor is sought among the dopings of 10¹⁷ to 10²¹ per cm³ that give the coefficient the carriers' own sign, and leave the Fermi level within 0.5 eV of the overlap. At 300, 600 and 900 K its coefficient is under 100 μV/K in size, so the carriers' own conduction of heat would leave a poor thermoelectric."]}, "run_times": {"this_property": ["r²SCAN+SOC single point with band energies, 14 runs (12 atoms, 250 k-points): from 17 s (bands at 4 k-points) to 47 s (bands at 62 k-points) on 16 vCPUs (AMD EPYC), summing to 8.0 min.", "Gaussian-process model of a hybrid's correction to the bands, 4 runs: 2 to 3 s each on 4 vCPUs (AMD EPYC), summing to 9 s.", "HSE06+SOC single point with band energies, 7 runs (12 atoms, 3×3×3 k-mesh, bands at 6 k-points, light settings): 78 to 95 s each on 32 vCPUs (AMD EPYC), summing to 10 min.", "BoltzTraP2, band interpolation and Boltzmann transport (12 atoms, 12 bands, 571 irreducible k-points): 8 s on 4 vCPUs (AMD EPYC).", "BoltzTraP2, band interpolation and search for valleys (12 atoms, 12 bands, 571 irreducible k-points): 7 s on 4 vCPUs (AMD EPYC).", "Together these used 7.7 vCPU-hours."]}}